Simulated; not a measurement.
{"formula": "PrAlO3", "space_group": "Pm-3m", "property": "phonon spectrum", "method": {"name": "harmonic phonons by finite displacements in r²SCAN", "program": "Our DFT code for the forces and phonopy 4.13 for the interpolation, with our own scripts for the force constants and sums", "known_error": "In our tests of r²SCAN, 11 of 136 crystals with a measured structure had an imaginary mode, and in 7 crystals whose lowest mode was at 20i to 73i cm⁻¹, VASP's lay within 9 cm⁻¹ of it."}, "notes": ["The force constants are from frozen waves at 14 distinct wavevectors, on a superlattice that is at least 21 Å across.", "The LO–TO splitting is from Born charges and ε∞ found by perturbation theory in our DFT code with r²SCAN.", "The optical frequencies at Γ are without the shift of the longitudinal modes.", "The zone's boundary is listed only where a wave doubles the cell.", "The dispersion's lines are in the reciprocal axes of the conventional cell, and run from Γ up to the wave that doubles the primitive cell. A point with * is interpolated, which is least sure for the lowest branches, and can make a real mode imaginary. At ζ = 0 the longitudinal modes have their shift for that direction.", "A negative frequency is an imaginary one.", "Our tests of these vibrations against measurement had no crystal with a partly filled 4f shell in the core.", "The remaining notes are on the crystal's structure and ground state.", "A real form can lie above another if it is made at high pressure or temperature. DFT can also misrank two forms, as r²SCAN puts rutile above anatase, and hcp Co above bcc.", "Pr is calculated as trivalent, with its 4f electrons held in the core, so their moment and levels are left out. Its PAW file is pslibrary's, regenerated with an added f projector that was set by agreement with VASP.", "Pr's filled 4f level can really lie above the anions' bands, and narrow the gap greatly.", "The gap in r²SCAN is usually too narrow, unless a real 4f level lies inside it."], "caution": "Some of these results are doubtful; see the notes after them.", "structure": {"cell": {"a": 3.765}, "sites": [["Pr", "1a", 0, 0, 0], ["Al", "1b", 0.5, 0.5, 0.5], ["O", "3c", 0, 0.5, 0.5]], "relaxed_in": "r²SCAN", "starting_structure": "a calculated one from the Materials Project"}, "values": {"has_imaginary_modes": true, "most_imaginary_frequency_cm-1": -163, "most_imaginary_at": "R", "highest_frequency_cm-1": 808, "optical_frequencies_at_gamma_cm-1": [141, 141, 141, 293, 293, 293, 433, 433, 433, 691, 691, 691], "highest_longitudinal_frequency_at_gamma_cm-1": 766, "frequencies_at_zone_boundary_cm-1": {"R": [-163, -163, -163, 129, 129, 129, 484, 484, 484, 508, 508, 518, 518, 518, 808], "M": [61, 88, 122, 122, 320, 320, 370, 384, 384, 516, 544, 551, 551, 671, 765], "X": [90, 90, 204, 241, 241, 344, 344, 365, 365, 425, 425, 641, 682, 682, 698]}, "dispersion_cm-1": {"(ζ, 0, 0)": {"ζ = 0": [0, 0, 0, 141, 141, 270, 293, 293, 293, 433, 433, 596, 691, 691, 766], "ζ = 1/8*": [51, 51, 81, 153, 153, 285, 301, 301, 306, 433, 433, 598, 690, 690, 760], "ζ = 1/4": [78, 78, 146, 191, 191, 319, 319, 320, 333, 430, 430, 607, 687, 687, 744], "ζ = 3/8*": [87, 87, 189, 228, 228, 337, 337, 353, 356, 426, 426, 625, 684, 684, 718], "ζ = 1/2": [90, 90, 204, 241, 241, 344, 344, 365, 365, 425, 425, 641, 682, 682, 698]}, "(ζ, ζ, 0)": {"ζ = 0": [0, 0, 0, 141, 141, 270, 293, 293, 293, 433, 433, 596, 691, 691, 766], "ζ = 1/8*": [61, 66, 112, 160, 167, 282, 288, 309, 334, 432, 449, 597, 672, 689, 767], "ζ = 1/4": [86, 100, 153, 184, 247, 275, 318, 343, 410, 425, 490, 597, 620, 682, 769], "ζ = 3/8*": [89, 117, 138, 138, 297, 322, 330, 373, 409, 486, 532, 552, 584, 674, 766], "ζ = 1/2": [61, 88, 122, 122, 320, 320, 370, 384, 384, 516, 544, 551, 551, 671, 765]}, "(ζ, ζ, ζ)": {"ζ = 0": [0, 0, 0, 141, 141, 270, 293, 293, 293, 433, 433, 596, 691, 691, 766], "ζ = 1/8": [72, 72, 130, 168, 168, 269, 287, 339, 339, 448, 448, 596, 671, 671, 775], "ζ = 1/4": [106, 106, 140, 190, 190, 192, 379, 408, 408, 482, 482, 579, 614, 614, 793], "ζ = 3/8": [-77, 80, 80, 123, 123, 126, 462, 462, 462, 507, 507, 539, 545, 545, 805], "ζ = 1/2": [-163, -163, -163, 129, 129, 129, 484, 484, 484, 508, 508, 518, 518, 518, 808]}}, "density_of_states": {"bin_width_cm-1": 50, "percent_of_modes": [0, 8, 12, 7, 6, 6, 6, 6, 11, 8, 6, 7, 5, 5, 1, 5, 1], "percent_imaginary": 0.9}, "mean_frequency_cm-1": null, "zero_point_energy_meV_per_atom": null, "vibrational_entropy_J_per_K_mol_atoms": null, "isochoric_heat_capacity_J_per_K_mol_atoms": null}, "ground_state": {"method": "r²SCAN", "program": "our DFT code", "energy_above_hull_meV_per_atom": 12, "magnetic_order_without_4f_moments": "none"}, "notes_on_the_results": {"notes": ["There are imaginary modes at 3 of the 14 wavevectors that were calculated. The lowest calculated mode is 163i cm⁻¹ at R. It has 100% of its kinetic energy on O. O moves furthest. So the crystal would distort at 0 K, unless zero-point motion prevents it. Heat can make such a structure stable, which harmonic phonons can't show.", "The sums over the modes don't count as values, since they need every mode to be real. With every imaginary mode, which is 0.9% of all, taken as a real one of the same size, the sums over the zone give a mean frequency of 380 cm⁻¹, a zero-point energy of 70.6 meV per atom, and at 298 K an entropy of 18.7 and a heat capacity of 18.5 J/(K·mol of atoms). The lowest gap in the spectrum runs from 691 to 698 cm⁻¹.", "The remaining notes are on the crystal's structure and ground state.", "The crystal lies 12 meV per atom above another structure of this formula, one from the Materials Project in space group R-3c."]}, "run_times": {"this_property": ["Our DFT code, r²SCAN single point, 10 runs: from 5 s (5 atoms, 8×8×8 k-mesh) to 27 s (10 atoms, 256 k-points) on 4 vCPUs, summing to 3.3 min.", "Our DFT code, r²SCAN single point, 29 runs: from 7 s (20 atoms, 128 k-points) to 44 s (40 atoms, 64 k-points) on 16 vCPUs, summing to 8.3 min.", "Our DFT code, r²SCAN DFPT permittivity and Born charges with their ground state (5 atoms, 256 k-points, 256-point k-mesh for the field's response in a reduced basis, 1,152-point k-mesh for the sum of the electric susceptibility): 49 s on 4 vCPUs (Intel Xeon).", "phonopy, phonon spectrum and thermal properties from given force constants (5 atoms): 2 s on 4 vCPUs (Intel Xeon).", "phonopy, phonon density of states from given force constants (5 atoms): 4 s on 4 vCPUs (Intel Xeon).", "phonopy, phonon dispersion from given force constants (5 atoms): 3 s on 4 vCPUs (Intel Xeon).", "Together these used 2.5 vCPU-hours."]}}